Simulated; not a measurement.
{"formula": "Ba2LaTaO6", "space_group": "R-3", "property": "Bader charges", "method": {"name": "r²SCAN, with Bader's analysis of the density", "program": "our DFT code", "known_error": "In our tests on over 100 crystals, our DFT code's and VASP's mean charges of an element differed by 0.01 e in the median, and by about 0.3 e at most, in perchlorates, where our DFT code's match a calculation with all the electrons."}, "notes": ["A Bader charge is not an oxidation state: in a salt it's usually smaller, and in an alloy it also counts how the atoms share the space.", "Our own script averages the atoms' charges, and gives any maximum of the density on a bond between two like atoms of a non-metal or metalloid to those atoms.", "The values leave out spin–orbit coupling.", "The remaining notes are on the crystal's structure and ground state.", "In a wide-gap oxide of Ti, V, Nb, Ta, Mo or W, the gap in r²SCAN is typically 0 to 15% below the measured edge of absorption, by our tests."], "values": {"mean_charges_e": {"Ba": 1.58, "La": 2.1, "Ta": 3.0, "O": -1.38}, "mean_basin_volumes_Å3": {"Ba": 23.7, "La": 17.8, "Ta": 9.0, "O": 14.6}}, "structure": {"cell": {"a": 6.156, "c": 14.806}, "sites": [["Ba", "6c", 0, 0, 0.2524], ["La", "3a", 0, 0, 0], ["Ta", "3b", 0, 0, 0.5], ["O", "18f", 0.034, 0.4571, 0.2444]], "relaxed_in": "r²SCAN", "starting_structure": "a calculated one from the Materials Project"}, "ground_state": {"method": "r²SCAN", "program": "our DFT code", "energy_above_hull_meV_per_atom": 0, "magnetic_order": "none"}, "run_times": {"this_property": ["Our DFT code, r²SCAN single point with Bader charges (10 atoms, 6×6×6 k-mesh): 12 s on 4 vCPUs (AMD EPYC)."]}}